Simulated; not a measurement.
{"formula": "C10H8Br2CdI2N2", "space_group": "P2_1/c", "property": "refractive index and optical absorption", "method": {"name": "r²SCAN+rVV10 by independent particles, moved to HSE06's gap, without excitons, local fields, phonons or spin–orbit coupling", "program": "dft", "known_error": "In our tests on 54 crystals with direct gaps over 1.2 eV, it missed the refractive index measured below the gap by 3% on average, while Abbe numbers were about a quarter too high, and absorption near the edge was often only half the measured."}, "notes": ["Local fields would lower the index and the absorption most for light polarised perpendicular to its chains. If p, d or f levels of I form a band edge, spin–orbit coupling mixes them, which can brighten a weak or forbidden transition, though not one that parity forbids, and can shrink the spread between polarisations.", "The onsets share the error of HSE06's gap. In our tests on 150 semiconductors to which it gave 1 to 4 eV, HSE06 missed the measured gap by 0.3 eV on average, and was up to about 1 eV too narrow in ionic ones.", "The remaining notes are on the crystal's structure and ground state.", "The gap in r²SCAN+rVV10 is typically 20 to 30% too narrow, by our tests."], "caution": "Some of these results are doubtful; see the notes after them.", "values": {"refractive_index_at_long_wavelengths": 1.89, "electronic_permittivity": 3.58, "refractive_index_at_589_nm": 1.95, "refractive_index_at_589_nm_by_polarisation": {"at 27° from a": 1.76, "along b": 1.99, "at 25° from c": 2.08}, "birefringence_at_long_wavelengths": 0.285, "birefringence_at_589_nm": 0.315, "abbe_number": 22, "onset_of_direct_absorption_at_1_per_μm_eV": 4.16, "onset_above_band_gap_eV": 0.51, "onset_of_direct_absorption_at_10_per_μm_eV": 4.81, "direct_absorption_at_589_nm_per_μm": 0, "efficiency_of_an_ideal_solar_cell_0.5_μm_thick_by_direct_absorption_percent": 0.0}, "structure": {"cell": {"a": 4.127, "b": 15.089, "c": 12.101, "beta": 88.1}, "sites": [["N", "4e", 0.0057, 0.1566, 0.9531], ["H", "4e", -0.0246, 0.0941, 0.3781], ["H", "4e", 0.2333, 0.709, 0.25], ["H", "4e", 0.2, 0.632, 0.6968], ["H", "4e", 0.2153, 0.1939, 0.0989], ["Cd", "2a", 0, 0, 0], ["C", "4e", -0.0147, 0.1639, 0.3986], ["C", "4e", 0.1295, 0.728, 0.1724], ["C", "4e", 0.1132, 0.6834, 0.6428], ["C", "4e", 0.118, 0.2177, 0.0222], ["C", "4e", 0.1137, 0.1927, 0.4968], ["I", "4e", 0.5044, 0.534, 0.3283], ["Br", "4e", 0.2832, 0.1108, 0.5985]], "relaxed_in": "r²SCAN+rVV10", "starting_structure": "a measured one from the Crystallography Open Database"}, "ground_state": {"method": "r²SCAN+rVV10", "program": "dft", "energy_above_hull_meV_per_atom": 305, "magnetic_order": "none"}, "notes_on_the_results": {"notes": ["Every transition is moved up by 0.76 eV, which makes the least direct gap 3.86 eV, as in HSE06. The band gap in HSE06 is 3.65 eV, and without phonons nothing is absorbed between the two.", "The transition across r²SCAN+rVV10's least direct gap, at Γ, is weak: its Kane energy 2|p|²/m is 0.07 eV, as a mean over polarisations. That is summed over the 2 transitions within about 0.03 eV of the lowest. The first transition at that point whose mean Kane energy is 1 eV or more lies 1.15 eV higher.", "Some polarisation reaches 1 per μm at 4.15 eV, and at 4.31 eV all of them do, a spread of 0.17 eV. The first polarisation lies at 25° from c and the last at 31° from a, 82° apart.", "Up to 11 eV, the mean ε₂, smoothed by 0.1 eV, has 7 peaks, of which the lowest in energy and the most prominent are 3.8 at 5.2 eV, 4.6 at 5.7 eV, 4.6 at 6.2 eV and 3.7 at 9.6 eV.", "Spin–orbit coupling, which is left out, narrows the least direct gap by 0.10 eV, and may move the onsets by as much.", "The remaining notes are on the crystal's structure and ground state.", "Its cell's c ends 7% shorter than in the measured structure from which it began. The calculation leaves out thermal and zero-point expansion."]}, "run_times": {"this_property": ["HSE06 single point with band energies (50 atoms, 12 k-points, bands at 5 k-points): 48 s on 32 vCPUs (AMD EPYC).", "r²SCAN+rVV10 single point with independent-particle optics (50 atoms, 24 k-points, 12-point k-mesh for the optics, 283 bands, k·p interpolation between the k-points): 64 s on 16 vCPUs (AMD EPYC).", "r²SCAN+rVV10 single point with independent-particle optics (50 atoms, 24 k-points, 1 k-point for the optics, 80 empty bands): 43 s on 16 vCPUs (AMD EPYC).", "Together these used 54 vCPU-minutes."]}}